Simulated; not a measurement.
{"step": "Hf(N(CH3)2)(NH2)(Cp)* → Hf(N(CH3)2)Cp(NH)* + H*", "abbreviations": {"Cp": "cyclopentadienyl, C5H5"}, "face": "HfN(100)", "about": "Part of a network of reactions for the thermal atomic layer deposition of HfN on itself. The slab was cut from the crystal at rev-vdW-DF2's lattice (a = 4.529 Å), and is 6.9 Å thick, with its lowest 50% of atoms held and Hf and N outermost. In rev-vdW-DF2 it had the lowest surface energy of 6 endings with the film's own formula, of 6 low-index faces that aren't polar, each in its smallest cell. In rev-vdW-DF2's tests of this slab with Cl, CO and an adatom, a finer k-mesh than the energies' moved an energy of adsorption by up to 0.02 eV (1.1%), a wider cell (where the site was the same) by 0.01 eV (0.6%), and more held layers by 0.07 eV (3.0%), where the percentages are of those energies' mean size. Its low work function can bring the program's warning of density in the vacuum, but 7.5 Å more vacuum moved the energies of NH₃, NH₂ and Br by at most 0.001 eV (0.1% of their binding). Vibrations are taken on a rigid slab, so by the reduced mass the stretch of a bond to one of its N, other than H's, can be a quarter or more too low.", "method": "Plane-wave PAW DFT in our DFT code. rev-vdW-DF2 made the structures and vibrations, from starts that learned potentials proposed, and r²SCAN+rVV10, optB88-vdW and RPBE are single points on those structures. optB88-vdW is close kin to rev-vdW-DF2, so their agreement shows little, and RPBE has no dispersion, so it binds large fragments too weakly. A star marks what is adsorbed. Each fragment is alone in its cell on a clean face, where a film that grows is crowded and rough. Energies are electronic, with no zero-point energy unless they say so. The slab is Hf60N60, with its lowest 60 atoms held, in a cell of 1.54 nm² by 25 Å, with a dipole correction. Its k-mesh is 2×2 shifted for structures and 3×3 shifted for energies, which are extrapolated from a Gaussian smearing of 0.2 eV. Each energy had a search for lower electronic states. rev-vdW-DF2's also tested for a magnet, and the other methods have spin only where it found one. Wavenumbers are with the slab held still, so by the reduced mass the stretch of a bond to one of its atoms is too low, by up to about half where that atom is much the lighter. Reactants and products are each at their lowest found, and apart, from runs that aren't among those timed here. Atoms count as bonded within 1.22 times the sum of their covalent radii plus 0.1 Å, and hollows of different stacking aren't told apart.", "search": "The learned potential PET-MAD began 18 scans and 40 guesses with the bonds half made, and refined the lowest, which it also tried at 24 other places. Another learned potential climbed from 32 copies of the lowest tops. DFT tried 4 of the lowest paths, and a lower one may exist. Moves between sites and conformers are taken to be faster than the step. One calculator jumped between all these structures, which is the likely cause of any warning on its trajectory's energy.", "known_errors": ["Against 15 barriers of small molecules on Ru, Rh, Ir and NiAl, derived from measurements (three are those of functionals that match molecular beams, one of them RPBE), the mean absolute error was 0.41 eV (46% of the mean size) in rev-vdW-DF2, 0.50 (55%) in r²SCAN+rVV10, 0.35 (39%) in optB88-vdW and 0.16 (18%) in RPBE. On average rev-vdW-DF2 put the 7 from the gas 0.56 eV (77%) too low, the 5 splittings on the surface 0.29 eV (31%) too low and the 3 recombinations 0.28 eV (22%) too high. In rev-vdW-DF2, 29 differences between them of over 0.2 eV (0.87 on average) were 58% off, and 86% had the right sign. So rev-vdW-DF2 missed our pass mark (0.2 eV and 25%, with differences under 50% off and 85% right in sign). RPBE met it. Trends between faces are barely tested. No measured case had a halogen, a precursor or a large ligand, or was on Mo or a silicide.", "In all 26 whole reactions that were checked against tabulated enthalpies (of metal halides, carbonyls and RuO₄), all four methods put the way from the gaseous precursor to the film too far uphill, by a mean 1.6 to 1.9 eV a molecule (47% to 57% of the mean size). Their spread doesn't show this error, and how it's shared among the steps is unknown.", "A random 162 steps were searched again on PET-MAD alone, about three times as hard and from another seed. In rev-vdW-DF2 its top was over 0.1 eV lower (about 14% of a typical barrier) in 24, and that much higher in 11. Only 10 of the lower ones were converged saddles that lead to the products, and those were at most 0.5 eV lower.", "As a test of the program alone, VASP made r²SCAN+rVV10 single points on the same structures for 1099 steps of smaller fragments without spin. Its barriers differed from our DFT code's by a mean 0.004 eV (0.6% of their mean size), and by at most 0.03."], "outcome": "The top is a saddle that was converged on DFT's forces, with a negative curvature along its mode. DFT relaxations from its two sides gave the structures before and after it. Those could stop at 0.05 eV/Å, so either may be a shelf and no true minimum.", "top_above_the_reactants_eV": {"rev-vdW-DF2": 0.85, "r²SCAN+rVV10": 0.81, "optB88-vdW": 0.85, "RPBE": 0.81, "range": "0.04 eV, 5% of their mean size (0.04 eV without RPBE)"}, "reaction_energy_eV": {"rev-vdW-DF2": -0.53, "r²SCAN+rVV10": -0.74, "optB88-vdW": -0.66, "RPBE": -0.66, "range": "0.21 eV, 32% of their mean size (0.21 eV without RPBE)", "signs": "agree"}, "rates": {"about": "By transition-state theory, at kT/h over the highest in free energy of the top and the two sides, with no tunnelling, diffusion or count of equivalent paths. Where two fragments meet, a constant is per site, and is to be multiplied by both coverages. The adsorbate's atoms vibrate harmonically on a rigid slab, with imaginary modes and those under 50 cm⁻¹ raised to that, which understates the entropy of what is loosely bound.", "°C": [200, 300, 400], "forward": {"rev-vdW-DF2_zero_point_change_to_the_top_eV": -0.16, "rev-vdW-DF2_prefactor_over_the_top_at_300_°C_per_s": "5.0e+12", "log10_rate_constant_per_s": {"rev-vdW-DF2": [5.3, 6.6, 7.5], "r²SCAN+rVV10": [5.7, 7.0, 7.9], "optB88-vdW": [5.3, 6.6, 7.5], "RPBE": [5.7, 6.9, 7.8], "range": [0.4, 0.4, 0.4], "range_without_RPBE": [0.4, 0.4, 0.4]}}, "backward": {"rev-vdW-DF2_zero_point_change_to_the_top_eV": 0.01, "rev-vdW-DF2_prefactor_over_the_top_at_300_°C_per_s": "5.6e+12", "log10_rate_constant_per_s": {"rev-vdW-DF2": [-2.2, 0.4, 2.3], "r²SCAN+rVV10": [-3.9, -1.0, 1.1], "optB88-vdW": [-3.5, -0.7, 1.3], "RPBE": [-3.1, -0.3, 1.6], "range": [1.7, 1.4, 1.2], "range_without_RPBE": [1.7, 1.4, 1.2]}}}, "in_rev-vdW-DF2": {"apart": {"Hf(N(CH3)2)(NH2)(Cp)*": "Hf to 4 Hf and 1 N; N to 1 Hf (×2)", "Hf(N(CH3)2)Cp(NH)*": "Hf to 4 Hf and 1 N; N to 1 Hf (×2)", "H*": "H to 1 Hf"}, "along_the_path": {"before": {"eV_against_the_top_on_the_structures_mesh": -0.88, "parting_N21–H23_Å": 1.02, "bonded": "Hf to 4 Hf and 1 N; N to 1 Hf (×2)"}, "top": {"eV_against_the_top_on_the_structures_mesh": 0.0, "parting_N21–H23_Å": 1.36, "bonded": "Hf to 4 Hf and 1 N; N to 1 Hf (×2)"}, "after": {"eV_against_the_top_on_the_structures_mesh": -1.81, "parting_N21–H23_Å": 2.88, "bonded": "Hf to 4 Hf and 1 N; N to 1 Hf (×2); H to 1 Hf"}}, "at_the_top": {"bonds_to_the_slab_Å": {"Hf1–N(s)": [2.3], "Hf1–Hf(s)": [3.21, 3.23, 3.3, 3.32], "N6–Hf(s)": [2.25], "N21–Hf(s)": [2.17]}, "own_bonds_Å": {"Hf1–N6": 2.34, "C2–N6": 1.47, "N6–C7": 1.47, "Hf1–C11": 2.5, "Hf1–C13": 2.5, "C11–C13": 1.42, "Hf1–C15": 2.51, "C13–C15": 1.42, "Hf1–C17": 2.53, "C15–C17": 1.42, "Hf1–C19": 2.53, "C11–C19": 1.42, "C17–C19": 1.42, "Hf1–N21": 2.11, "Hf1–H23": 2.02}, "bader_charge_e": -0.63, "bader_charges_e": {"Hf1": 1.73, "C2": 0.3, "N6": -1.2, "C7": 0.3, "C11": -0.16, "C13": -0.15, "C15": -0.15, "C17": -0.16, "C19": -0.16, "N21": -1.3}, "work_function_eV": {"clean": 2.87, "with_it": 2.91}, "d_band_centre_of_the_bonded_atoms_when_clean_eV": 1.44, "largest_move_of_a_slab_atom_Å": 0.19, "wavenumbers_cm-1": "1471i 45 53 55 82 97 107 119 166 203 223 245 254 262 272 274 281 319 410 432 483 520 556 599 601 706 756 766 768 826 831 853 858 901 996 1004 1025 1026 1049 1051 1065 1095 1113 1116 1199 1244 1352 1360 1367 1385 1395 1414 1419 1423 1427 1437 1451 2777 2788 2879 2890 2996 3023 3118 3126 3137 3145 3154 3412", "structure_Å": "Hf1 0.00 0.00 2.29; C2 0.37 3.14 2.90; H3 0.38 3.04 4.01; H4 0.83 4.13 2.67; H5 -0.67 3.14 2.56; N6 1.12 2.05 2.26; C7 2.48 2.07 2.82; H8 2.46 2.02 3.93; H9 3.01 3.01 2.56; H10 3.07 1.22 2.45; C11 0.65 -0.03 4.71; H12 0.87 0.91 5.21; C13 -0.62 -0.66 4.62; H14 -1.55 -0.27 5.04; C15 -0.46 -1.87 3.90; H16 -1.25 -2.59 3.67; C17 0.91 -2.00 3.55; H18 1.34 -2.83 2.99; C19 1.60 -0.87 4.05; H20 2.66 -0.68 3.94; N21 -1.93 0.85 2.16; H22 -2.58 0.99 2.93; H23 -1.91 -0.48 1.85; Hf(s) -2.04 1.33 0.05; Hf(s) -1.23 -1.86 -0.01; Hf(s) 1.92 -1.08 -0.06; Hf(s) 1.13 2.08 0.00; N(s) -0.06 0.16 0.00"}}, "notes": ["Whatever has over nine atoms other than H is in a wider cell than the rest. Each energy is taken against its own cell's clean slab."], "run_times": ["a search for a fragment's poses with the learned potential PET-MAD (143 atoms): 797 s on 16 vCPUs (Intel Xeon).", "a search for a step's saddles with the learned potential PET-MAD (143 atoms): 1,450 s on 16 vCPUs (Intel Xeon).", "rev-vdW-DF2 search for a saddle and its ends in our DFT code, with the learned potential PET-MAD choosing the steps, 2 runs (143 atoms): 1,875 to 2,868 s each on 16 vCPUs (AMD EPYC, Intel Xeon).", "rev-vdW-DF2 relaxation of a slab in our DFT code (120 atoms): 125 s on 16 vCPUs (AMD EPYC).", "a run of our DFT code that needed more memory, 2 runs (120 to 143 atoms): 237 to 1,107 s each on 16 vCPUs (AMD EPYC, Intel Xeon).", "rev-vdW-DF2 single point on a slab in our DFT code, with a search for lower electronic states, 2 runs (120 to 143 atoms): 641 to 928 s each on 32 vCPUs (AMD EPYC).", "r²SCAN+rVV10 single point on a slab in our DFT code, with a search for lower electronic states, 2 runs (120 to 143 atoms): 536 to 899 s each on 16 vCPUs (AMD EPYC, Intel Xeon).", "optB88-vdW single point on a slab in our DFT code, with a search for lower electronic states, 2 runs (120 to 143 atoms): 210 to 219 s each on 16 vCPUs (AMD EPYC).", "RPBE single point on a slab in our DFT code, with a search for lower electronic states, 2 runs (120 to 143 atoms): 162 to 215 s each on 16 vCPUs (AMD EPYC, Intel Xeon).", "rev-vdW-DF2 single point on a slab in our DFT code, with a search for lower electronic states (120 atoms): 70 s on 16 vCPUs (AMD EPYC).", "searches for saddles and their ends with a learned potential, and not DFT (143 atoms): 22 s on one shared H100.", "rev-vdW-DF2 force constants of an adsorbate by finite differences in our DFT code, 4 runs (143 atoms): 1,574 to 2,896 s each on 16 vCPUs (AMD EPYC, Intel Xeon)."]}